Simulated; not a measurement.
{"formula": "FeCoPt", "space_group": "P6_3/mmc", "property": "magnetocrystalline anisotropy and orbital moments", "method": {"name": "r²SCAN with spin–orbit coupling, in the projected form, by second variation, summed by tetrahedra", "program": "dft", "known_error": "On 20 ferromagnetic metals in our tests, given their measured structures and orders, it had the measured easy direction for 16 and the anisotropy constant within a factor of two for 10, but another order can reverse its sign. r²SCAN has no unique form for spins that can tilt. On 60 random magnets with small cells, in the DFT code but with smearing, older PAW data and coarser k-meshes, the spin–orbit part in its multicollinear form, which we trust less, differed from the projected form's by a median of 21%, and had the other sign for 6. In the projected form, second variation came within 10% of self-consistent runs for 56 of the 58 of those that had both."}, "notes": ["With so heavy an element, second variation can be a third off a self-consistent result.", "The anisotropy is for 0 K, and includes the dipolar energy. We haven't tested the orbital moments against measurements.", "The remaining notes are on the crystal's structure and ground state.", "r²SCAN puts the magnetic metals Cr, Fe and Co too low in energy beside many of their compounds, so one that has been made can seem unstable, most of all where that element is among its competing phases.", "r²SCAN can give a metal moments that are too large, or that the real one lacks, and can choose the wrong order."], "caution": "The crystal's structure or ground state is in some doubt; see the notes after the results.", "values": {"anisotropy_constant_MJ_per_m3": -10.1, "anisotropy_energy_meV_per_magnetic_atom": -1.2, "easy_plane_at_right_angles_to": "c", "direction_is_clear_of_the_k_point_error": true, "field_that_turns_it_out_of_the_plane_T": 16, "spin_magnetisation_T": 1.56, "orbital_moments_μB": {"spins along c": {"Fe": 0.071, "Co": 0.036, "Pt": 0.1}, "spins along a": {"Fe": 0.073, "Co": 0.061, "Pt": 0.072}}}, "structure": {"cell": {"a": 4.128, "c": 5.229}, "sites": [["Fe", "2c", "1/3", "2/3", 0.25], ["Co", "2d", "1/3", "2/3", 0.75], ["Pt", "2a", 0, 0, 0]], "relaxed_in": "r²SCAN", "starting_structure": "a calculated one from the Alexandria database"}, "ground_state": {"method": "r²SCAN", "program": "dft", "energy_above_hull_meV_per_atom": 86, "magnetic_order": "ferromagnetic"}, "notes_on_the_results": {"notes": ["Spin–orbit coupling is added to the collinear state by second variation. In r²SCAN the spin moments within atomic spheres are Fe 3.11, Co 1.94, Pt 0.38 μB. The magnetic atoms are taken to be those of Fe and Co.", "The spins lie in the plane at right angles to c. Along c they cost 1.22 meV per magnetic atom more, so K = −10.12 MJ/m³, to within about 0.39 from the k-points and how they are summed.", "In meV per magnetic atom, the energy along a less that along c is made of −1.23 from spin–orbit coupling in second variation with smearing, +0.01 from removing the smearing and +0.00 from the dipolar fields between the atoms (without a sample's shape). Half the change in each element's spin–orbit energy is Fe +0.22, Co +0.05, Pt −1.65. That splits what two elements cause together equally between them, and would add up to the first part if second order were exact.", "Orbital moments are means over a site's atoms, projected on orthogonalised (Löwdin) atomic orbitals, in second variation, and positive where parallel to the atom's spin.", "As a magnet it has no easy axis, and so no magnetic hardness.", "The dipolar part is summed over the spin density of the run without spin–orbit coupling. It leaves out each atom's field on itself, taking an atom to be all the points that lie nearest to it.", "In its projected form, r²SCAN sees the spin density only along the direction that is being tested, so a tilt of the spins away from that direction has no exchange field.", "The finest k-mesh has 15,309 points. The directions' energies are summed on it by tetrahedra, which have no smearing but converge more slowly with the k-mesh. The density, the spin and orbital moments and the elements' shares have a Gaussian smearing of 0.1 eV. The PAW data and the cutoff, of 627 eV, are the defaults of the DFT code.", "The remaining notes are on the crystal's structure and ground state.", "The search of magnetic orders also led to another form, with space group P-3m1 and 13.00 Å³ per atom, which is 19 meV per atom lower, and which the energy above the hull doesn't count."]}, "run_times": {"this_property": ["r²SCAN single point (6 atoms, 567 k-points, spin-polarised): 27 s on 4 vCPUs (Intel Xeon).", "NumPy and SciPy, dipolar sum over the spin density: 6 s on 4 vCPUs (Intel Xeon).", "r²SCAN single point with force-theorem magnetic anisotropy, continued from the converged state, 2 runs (6 atoms, 567 k-points, spin-polarised): 4.3 min (4,536-point k-mesh for the non-self-consistent bands) and 7.3 min (15,309-point k-mesh for the non-self-consistent bands) on 4 vCPUs (Intel Xeon).", "Together these used 49 vCPU-minutes."]}}